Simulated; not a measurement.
{"molecule": "ScH2(OH)", "what": "How dihydrido(hydroxo)scandium ionises, takes up an electron and breaks into ions, in the gas", "formula": "H3OSc", "ligands": {"OH": "hydroxo"}, "about": "Each species is calculated as one molecule in vacuum, in its lowest form found. Molecules are chosen to fill series, and some have never been made.", "series": ["The ions of MH2(OH), in the gas", "The ions of Sc(OH)X2, in the gas", "The ions of ScH2X, in the gas", "The ions of ScH₃₋ₙ(OH)ₙ, in the gas", "Ions by the loss of H from MH2(OH), in the gas", "Ions by the loss of X from Sc(OH)X2, in the gas", "Ions by the loss of H from ScH2X, in the gas", "Ions by the loss of OH from MH2(OH), in the gas", "Ions by the loss of OH from Sc(OH)X2, in the gas", "Ions by the loss of X from ScH2X, in the gas"], "method": {"program": "PySCF 2.15.1, with density fitting. Our own code converges most of its orbitals, by direct minimisation, moves the atoms, and does some of its sums in a faster order.", "structures": "Relaxed in ωB97X-D3(BJ) and def2-TZVP (def2-SVP on C and H past 12 atoms), with core potentials beyond Kr, and with diffuse s and p functions for an anion. Differences of its forces gave the harmonic vibrations. Hirshfeld's charges and spins rest on spherical, spin-restricted Hartree–Fock atoms in their ground configurations, with fractional fillings.", "search": "A neutral's shapes, conformers and spins were searched with the learned potential OrbMol-v2, and then with DFT. Each ion was relaxed in its likely spins, first in def2-SVP, from the neutral's structure, from forms that the potential proposed and, with up to 8 atoms, from stretched and bent ones. It's the lowest form that any start reached, even if its bonds changed. Other isomers weren't searched for, and may lie lower.", "energies": "Differences of single points on those structures, with all electrons and scalar relativity (X2C), in x2c-TZVPPall with diffuse s, p and d functions (on H, x2c-TZVPall with a diffuse s). Each electronic state is the lowest found in ωB97X-D3(BJ), and the other methods start from it. Open shells are unrestricted, and so is a singlet where that was found to lower it. The main method is ωB97M-V, whose VV10 term is added after convergence, and B2GP-PLYP is a double hybrid. Each species has the spin that is lowest in ωB97M-V, unless all three other functionals put another lower. PBE0, and r²SCAN more so, tend to spread a hole or an extra electron too widely, which makes such ions too stable. An anion counts only if it holds its electron, in ωB97M-V and at its own structure, since the energy of one that doesn't depends on the basis.", "CCSD(T)": "On BHandHLYP's determinant of the same state, in x2c-QZVPPall with diffuse s to f functions (on H, x2c-TZVPPall with diffuse s and p). The empty orbitals are cut to the natural ones with fillings over about 10⁻⁴, and MP2 adds the rest. The valence is correlated, with the outer core of groups 1 to 12 and the filled d shell of groups 13 and 14. It isn't extrapolated to a complete basis.", "shared_terms": "Every method's value includes the same spin–orbit shift, from two-component X2C with Boettger's screening, in a split-valence basis, with 30% exact and 70% non-collinear Slater exchange, whose spin part is scaled where a transition metal's spin would otherwise change. In tests that scaling itself lowered a state by up to 0.14 eV (2% of an ionisation energy), and which states had it isn't recorded. The shift can also miss much of a degenerate level's lowering, which matters most in small radicals of heavy metals. Adiabatic values and thresholds are for 0 K, with the same unscaled zero-point energies. Vertical ones have none. An affinity is positive where the anion lies below the neutral.", "neutrals_whose_search_was_refined_in_PBE0-D3(BJ)_in_dft": ["ScH2(OH)", "ScH2", "OH"]}, "checks_against_measurements": ["On 24 measured vertical ionisation energies of transition metals' compounds (d⁰ and d¹⁰ halides and oxides, metallocenes and two carbonyls), ωB97M-V is off by a mean of 0.22 eV (2.3%), which passes the limit of 5% that was set beforehand, as do its trends. It had no case like this one, so this counts as unchecked.", "On 23 measured adiabatic ionisation energies of transition metals' compounds (small oxides, carbonyls, Cp compounds and three monofluorides), ωB97M-V is off by a mean of 0.22 eV (2.9%), which passes the limit of 5% that was set beforehand, as do its trends. It had no case like this one, so this counts as unchecked.", "On 36 measured adiabatic electron affinities of transition metals' compounds (mostly oxides and carbonyls, with only two halides), ωB97M-V is off by a mean of 0.20 eV (9.8%), which passes the limit of 12% that was set beforehand, as do its trends. It had no case like this one, so this counts as unchecked.", "On 14 measured vertical detachment energies (two thirds of them of metal halides' closed-shell anions), ωB97M-V is off by a mean of 0.13 eV (2.7%), but that is too few to judge. It gave no value for 1 more. Its mean signed error is -2.0%, and its largest is 0.22 eV. Its differences between related molecules are 17% off, and 5 of the 5 that are clearly not zero have the right sign. The other methods' mean errors are PBE0-D3(BJ) 11.1% on 14, r²SCAN-D4 15.0% on 14, B2GP-PLYP-D3(BJ) 5.4% on 14, CCSD(T) 1.2% on 14.", "On 16 measured thresholds of dissociative ionisation (of halomethanes, three hydrides and three carbonyls), ωB97M-V is off by a mean of 0.25 eV (2.1%), which passes the limit of 3% that was set beforehand, as do its trends. It had no case like this one, so this counts as unchecked.", "Vertical affinities and the other thresholds have no check of their own."], "check_of_the_search": "120 of these molecules, of up to 25 atoms, were drawn at random and calculated again from other starts, with twice the search. Of 63 main-group ones, 59 kept their ionisation energies and adiabatic affinity within 0.05 eV (about 0.5% of an ionisation energy), and in 1 a value changed by over 0.2 eV or only one search found the ion. Of 57 with a transition metal, 54 kept their ionisation energies and adiabatic affinity within 0.05 eV (about 0.5% of an ionisation energy), and in none a value changed by over 0.2 eV or only one search found the ion.", "check_in_a_second_code": "Psi4 1.11 repeated ωB97M-V's single points for 56 small molecules drawn at random, from its own first guess and with no search for the electronic state. Of 99 adiabatic ionisation energies and affinities, 88 agree within 0.02 eV (about 0.2% of an ionisation energy, or 1% of an affinity), and 9 differ by over 0.1 eV. In 8 of those Psi4's total energies are the higher, as they would be if it stopped in a higher state. The median difference is 0.3 meV. ", "doubts": ["Some of these results are doubtful; see the notes after them."], "ionisation": {"vertical_ionisation_energy": {"eV": {"ωB97M-V": 9.69, "PBE0-D3(BJ)": 9.36, "r²SCAN-D4": 9.17, "B2GP-PLYP-D3(BJ)": 9.56, "CCSD(T)": 9.72}, "agreement": "They agree on its sign, and span 0.55 eV (6% of ωB97M-V's).", "of_which_eV": {"spin–orbit": 0.0}}, "adiabatic_ionisation_energy": {"the_ion_is": "rearranged", "eV": {"ωB97M-V": 7.16, "PBE0-D3(BJ)": 7.05, "r²SCAN-D4": 7.02, "B2GP-PLYP-D3(BJ)": 7.23, "CCSD(T)": 7.42}, "agreement": "They agree on its sign, and span 0.40 eV (6% of ωB97M-V's).", "of_which_eV": {"zero-point": 0.13, "spin–orbit": 0.0}}, "the_ion's_relaxation_from_the_neutral's_structure_in_ωB97M-V_eV": -2.66, "the_orbital_that_is_emptied_in_ωB97M-V": {"percent_on": {"H 1s": 77, "Sc 3d": 12, "beyond the free atoms' filled and partly filled shells": 6}, "rms_radius_Å": 1.8, "without_that_electron_it_is_a": "doublet"}, "notes": ["ScH2(OH)⁺ has 1 new H–H contact at a bonding distance (0.77 Å).", "A spectrum is unlikely to show the adiabatic value, since that form is so unlike the neutral, and a barrier may lie between them.", "In the search's def2-SVP, the lowest form with the neutral's bonds is a doublet 2.3 eV higher, which may not be a minimum."]}, "attachment": {"vertical_electron_affinity": {"eV": {"ωB97M-V": 0.29, "PBE0-D3(BJ)": 0.44, "r²SCAN-D4": 0.53, "B2GP-PLYP-D3(BJ)": 0.29, "CCSD(T)": 0.26}, "agreement": "They agree on its sign, and span 0.27 eV (93% of ωB97M-V's).", "of_which_eV": {"spin–orbit": 0.0}}, "adiabatic_electron_affinity": {"eV": {"ωB97M-V": 0.52, "PBE0-D3(BJ)": 0.68, "r²SCAN-D4": 0.76, "B2GP-PLYP-D3(BJ)": 0.55, "CCSD(T)": 0.55}, "agreement": "They agree on its sign, and span 0.24 eV (46% of ωB97M-V's).", "of_which_eV": {"zero-point": 0.06, "spin–orbit": 0.0}}, "anion's_vertical_detachment_energy": {"eV": {"ωB97M-V": 0.78, "PBE0-D3(BJ)": 0.91, "r²SCAN-D4": 0.96, "B2GP-PLYP-D3(BJ)": 0.81, "CCSD(T)": 0.83}, "agreement": "They agree on its sign, and span 0.18 eV (23% of ωB97M-V's).", "of_which_eV": {"spin–orbit": 0.0}}, "the_ion's_relaxation_from_the_neutral's_structure_in_ωB97M-V_eV": -0.17, "the_extra_electron's_orbital_in_the_relaxed_anion_in_ωB97M-V": {"percent_on": {"Sc 3d": 42, "Sc 4s": 26, "beyond the free atoms' filled and partly filled shells": 29}, "rms_radius_Å": 2.2, "without_that_electron_it_is_a": "singlet"}}, "breaking": {"a_threshold_is": "The least energy that an electron has to bring, for two parts at rest in their lowest forms. An ion can appear later than that, since no barrier or rate of breaking is calculated, and attachment happens only at the molecule's resonances, which aren't calculated either. A negative threshold means that the step gives out energy. To break a bond into neutrals or an ion pair, an electron usually has to excite the molecule first, which can take several eV more than the energy given. Only the breaks that are listed were calculated, and another, such as one within a ligand or the loss of H2 or HX, may need less.", "breaks": [{"parts": [{"species": "ScH(OH)", "name": "hydrido(hydroxo)scandium", "spins": {"ScH(OH)": "doublet", "ScH(OH)⁺": "singlet", "ScH(OH)⁻": "singlet"}, "in_ωB97M-V_eV": {"adiabatic ionisation energy": 6.27, "adiabatic electron affinity": 0.6}}, {"species": "H", "name": "hydrogen atom", "spins": {"H": "doublet", "H⁺": "singlet", "H⁻": "singlet"}, "in_ωB97M-V_eV": {"adiabatic ionisation energy": 13.45, "adiabatic electron affinity": 0.76}}], "thresholds": [{"bond dissociation energy at 0 K": "ScH2(OH) → ScH(OH) + H", "eV": {"ωB97M-V": 3.09, "PBE0-D3(BJ)": 2.91, "r²SCAN-D4": 2.96, "B2GP-PLYP-D3(BJ)": 3.02, "CCSD(T)": 3.18}, "agreement": "They agree on its sign, and span 0.27 eV (9% of ωB97M-V's).", "of_which_eV": {"zero-point": -0.15, "spin–orbit": 0.0}}, {"dissociative ionisation": "e⁻ + ScH2(OH) → ScH(OH)⁺ + H + 2 e⁻", "eV": {"ωB97M-V": 9.36, "PBE0-D3(BJ)": 9.21, "r²SCAN-D4": 9.21, "B2GP-PLYP-D3(BJ)": 9.34, "CCSD(T)": 9.48}, "agreement": "They agree on its sign, and span 0.27 eV (3% of ωB97M-V's).", "of_which_eV": {"zero-point": -0.11, "spin–orbit": 0.0}, "dissociation_energy_of_ScH2(OH)⁺_into_these_in_ωB97M-V_eV": 2.2}, {"dissociative ionisation": "e⁻ + ScH2(OH) → ScH(OH) + H⁺ + 2 e⁻", "eV": {"ωB97M-V": 16.54, "PBE0-D3(BJ)": 16.55, "r²SCAN-D4": 16.56, "B2GP-PLYP-D3(BJ)": 16.6, "CCSD(T)": 16.78}, "agreement": "They agree on its sign, and span 0.24 eV (1% of ωB97M-V's).", "of_which_eV": {"zero-point": -0.15, "spin–orbit": 0.0}, "dissociation_energy_of_ScH2(OH)⁺_into_these_in_ωB97M-V_eV": 9.38}, {"dissociative attachment": "e⁻ + ScH2(OH) → ScH(OH)⁻ + H", "eV": {"ωB97M-V": 2.49, "PBE0-D3(BJ)": 2.27, "r²SCAN-D4": 2.28, "B2GP-PLYP-D3(BJ)": 2.39, "CCSD(T)": 2.39}, "agreement": "They agree on its sign, and span 0.22 eV (9% of ωB97M-V's).", "of_which_eV": {"zero-point": -0.19, "spin–orbit": 0.0}, "dissociation_energy_of_ScH2(OH)⁻_into_these_in_ωB97M-V_eV": 3.01}, {"dissociative attachment": "e⁻ + ScH2(OH) → ScH(OH) + H⁻", "eV": {"ωB97M-V": 2.33, "PBE0-D3(BJ)": 2.33, "r²SCAN-D4": 2.28, "B2GP-PLYP-D3(BJ)": 2.51, "CCSD(T)": 2.46}, "agreement": "They agree on its sign, and span 0.23 eV (10% of ωB97M-V's).", "of_which_eV": {"zero-point": -0.15, "spin–orbit": 0.0}, "dissociation_energy_of_ScH2(OH)⁻_into_these_in_ωB97M-V_eV": 2.85}, {"ion pair": "e⁻ + ScH2(OH) → ScH(OH)⁺ + H⁻ + e⁻", "eV": {"ωB97M-V": 8.6, "PBE0-D3(BJ)": 8.63, "r²SCAN-D4": 8.53, "B2GP-PLYP-D3(BJ)": 8.83, "CCSD(T)": 8.76}, "agreement": "They agree on its sign, and span 0.30 eV (3% of ωB97M-V's).", "of_which_eV": {"zero-point": -0.11, "spin–orbit": 0.0}}]}, {"parts": [{"species": "ScH2", "name": "scandium dihydride", "spins": {"ScH2": "doublet", "ScH2⁺": "singlet", "ScH2⁻": "singlet"}, "in_ωB97M-V_eV": {"adiabatic ionisation energy": 6.69, "adiabatic electron affinity": 0.65}}, {"species": "OH", "name": "hydroxyl radical", "spins": {"OH": "doublet", "OH⁺": "triplet", "OH⁻": "singlet"}, "in_ωB97M-V_eV": {"adiabatic ionisation energy": 12.98, "adiabatic electron affinity": 1.7}}], "thresholds": [{"bond dissociation energy at 0 K": "ScH2(OH) → ScH2 + OH", "eV": {"ωB97M-V": 5.56, "PBE0-D3(BJ)": 5.43, "r²SCAN-D4": 5.49, "B2GP-PLYP-D3(BJ)": 5.68, "CCSD(T)": 5.85}, "agreement": "They agree on its sign, and span 0.42 eV (8% of ωB97M-V's).", "of_which_eV": {"zero-point": -0.15, "spin–orbit": 0.0}}, {"dissociative ionisation": "e⁻ + ScH2(OH) → ScH2⁺ + OH + 2 e⁻", "eV": {"ωB97M-V": 12.25, "PBE0-D3(BJ)": 12.17, "r²SCAN-D4": 12.22, "B2GP-PLYP-D3(BJ)": 12.42, "CCSD(T)": 12.55}, "agreement": "They agree on its sign, and span 0.38 eV (3% of ωB97M-V's).", "of_which_eV": {"zero-point": -0.11, "spin–orbit": 0.0}, "dissociation_energy_of_ScH2(OH)⁺_into_these_in_ωB97M-V_eV": 5.09}, {"dissociative ionisation": "e⁻ + ScH2(OH) → ScH2 + OH⁺ + 2 e⁻", "eV": {"ωB97M-V": 18.53, "PBE0-D3(BJ)": 18.39, "r²SCAN-D4": 18.49, "B2GP-PLYP-D3(BJ)": 18.61, "CCSD(T)": 18.78}, "agreement": "They agree on its sign, and span 0.39 eV (2% of ωB97M-V's).", "of_which_eV": {"zero-point": -0.19, "spin–orbit": 0.0}, "dissociation_energy_of_ScH2(OH)⁺_into_these_in_ωB97M-V_eV": 11.37}, {"dissociative attachment": "e⁻ + ScH2(OH) → ScH2⁻ + OH", "eV": {"ωB97M-V": 4.91, "PBE0-D3(BJ)": 4.66, "r²SCAN-D4": 4.66, "B2GP-PLYP-D3(BJ)": 5.04, "CCSD(T)": 5.01}, "agreement": "They agree on its sign, and span 0.38 eV (8% of ωB97M-V's).", "of_which_eV": {"zero-point": -0.18, "spin–orbit": 0.0}, "dissociation_energy_of_ScH2(OH)⁻_into_these_in_ωB97M-V_eV": 5.44}, {"dissociative attachment": "e⁻ + ScH2(OH) → ScH2 + OH⁻", "eV": {"ωB97M-V": 3.85, "PBE0-D3(BJ)": 3.85, "r²SCAN-D4": 3.88, "B2GP-PLYP-D3(BJ)": 3.94, "CCSD(T)": 4.07}, "agreement": "They agree on its sign, and span 0.22 eV (6% of ωB97M-V's).", "of_which_eV": {"zero-point": -0.15, "spin–orbit": 0.0}, "dissociation_energy_of_ScH2(OH)⁻_into_these_in_ωB97M-V_eV": 4.38}, {"ion pair": "e⁻ + ScH2(OH) → ScH2⁺ + OH⁻ + e⁻", "eV": {"ωB97M-V": 10.55, "PBE0-D3(BJ)": 10.6, "r²SCAN-D4": 10.6, "B2GP-PLYP-D3(BJ)": 10.68, "CCSD(T)": 10.78}, "agreement": "They agree on its sign, and span 0.23 eV (2% of ωB97M-V's).", "of_which_eV": {"zero-point": -0.1, "spin–orbit": 0.0}}]}], "notes": ["In ωB97M-V the lowest dissociative ionisation here is e⁻ + ScH2(OH) → ScH(OH)⁺ + H + 2 e⁻, at 9.36 eV. It's the lowest in the other methods too.", "In ωB97M-V the lowest dissociative attachment here is e⁻ + ScH2(OH) → ScH(OH) + H⁻, at 2.33 eV. Another is lower in PBE0-D3(BJ), B2GP-PLYP-D3(BJ) and CCSD(T)."]}, "structures": [{"species": "ScH2(OH)", "spin": "singlet", "in_ωB97X-D3(BJ)": {"parts": [{"part": "Sc", "count": 1, "Hirshfeld_charge_e": 0.73}, {"part": "H", "count": 2, "distances_Å": {"Sc–H": 1.838}, "Hirshfeld_charge_e": -0.24}, {"part": "OH", "count": 1, "distances_Å": {"Sc–O": 1.846}, "Hirshfeld_charge_e": -0.24}], "angles_degrees": {"H–Sc–H": [121], "H–Sc–O": [119]}, "zero_point_energy_eV": 0.594, "harmonic_wavenumbers_cm⁻¹": "170 210 345 398 557 782 1530 1594 4001", "atoms_Å": "Sc 0.000 0.000 0.000; H 0.524 -1.758 -0.116; H 1.074 1.357 -0.617; O -1.638 0.411 0.745; H -2.488 0.609 1.128"}}, {"species": "ScH2(OH)⁺", "spin": "doublet", "⟨S²⟩_in_ωB97M-V": 0.75, "starts_relaxed": {"by the learned potential": 22, "by DFT": 8}, "in_ωB97X-D3(BJ)": {"parts": [{"part": "Sc", "count": 1, "Hirshfeld_charge_e": 1.03, "Hirshfeld_spin": 0.93}, {"part": "H", "count": 2, "distances_Å": {"Sc–H": 2.173}, "Hirshfeld_charge_e": 0.07, "Hirshfeld_spin": 0.04}, {"part": "OH", "count": 1, "distances_Å": {"Sc–O": 1.808}, "Hirshfeld_charge_e": -0.18, "Hirshfeld_spin": 0.0}], "angles_degrees": {"H–Sc–H": [20], "H–Sc–O": [101]}, "zero_point_energy_eV": 0.728, "harmonic_wavenumbers_cm⁻¹": "185 412 423 437 567 810 956 3940 4017", "atoms_Å": "Sc 0.000 0.000 0.000; H 1.868 -1.081 0.248; H 2.038 -0.428 0.615; O -0.937 -0.570 1.437; H -1.414 -0.882 2.208"}}, {"species": "ScH2(OH)⁻", "spin": "doublet", "⟨S²⟩_in_ωB97M-V": 0.75, "starts_relaxed": {"by the learned potential": 22, "by DFT": 7}, "in_ωB97X-D3(BJ)": {"parts": [{"part": "Sc", "count": 1, "Hirshfeld_charge_e": -0.05, "Hirshfeld_spin": 0.96}, {"part": "H", "count": 2, "distances_Å": {"Sc–H": 1.923}, "Hirshfeld_charge_e": -0.3, "Hirshfeld_spin": 0.01}, {"part": "OH", "count": 1, "distances_Å": {"Sc–O": 1.928}, "Hirshfeld_charge_e": -0.35, "Hirshfeld_spin": 0.02}], "angles_degrees": {"H–Sc–H": [114], "H–Sc–O": [114]}, "zero_point_energy_eV": 0.535, "harmonic_wavenumbers_cm⁻¹": "139 199 280 370 491 610 1268 1294 3982", "atoms_Å": "Sc 0.000 0.000 0.000; H 0.504 -1.791 -0.487; H 0.984 1.375 -0.916; O -1.903 0.298 0.065; H -2.617 0.485 0.671"}}], "notes_on_the_results": {"doubts": ["In the reference determinant of CCSD(T), ScH(OH)⁻ is a mixture of spins (⟨S²⟩ is 0.56, against 0.00 for a pure singlet), which makes CCSD(T) less sure.", "The methods disagree on the spin of ScH2⁺: the triplet is lower in PBE0-D3(BJ), by up to 0.02 eV. The relaxed ScH2⁺ is taken as the singlet in every method.", "In ωB97M-V, ScH2⁻ is a mixture of spins (⟨S²⟩ is 0.46, against 0.00 for a pure singlet), and no energy is corrected for that."]}, "run_times": ["ωB97X-D3(BJ) relaxations of a neutral species, with its vibrations, and its single points in four functionals and with spin–orbit coupling, and its ions at that structure, its Hartree–Fock orbitals and its dipole in small fields, in PySCF, 5 runs (1 to 5 atoms): 6 to 250 s each on 4 vCPUs (AMD EPYC).", "CCSD(T) in a quadruple-zeta basis, in PySCF, 15 runs (1 to 5 atoms): 4 to 176 s each on 4 vCPUs (AMD EPYC, Intel Xeon).", "search over the ions' shapes, conformers and spins, with the learned potential OrbMol-v2, 3 runs (3 to 5 atoms): 13 to 32 s each on 4 vCPUs (AMD EPYC).", "ωB97X-D3(BJ) relaxations of a cation, with its vibrations, and its single points in four functionals and with spin–orbit coupling, in PySCF, 5 runs (1 to 5 atoms): 4 to 187 s each on 4 vCPUs (AMD EPYC).", "ωB97X-D3(BJ) relaxations of an anion, with its vibrations, and its single points in four functionals and with spin–orbit coupling, in PySCF, 5 runs (1 to 5 atoms): 4 to 313 s each on 4 vCPUs (AMD EPYC).", "search over shapes, conformers and spins, with the learned potential OrbMol-v2 (4 atoms): 19 s on 4 vCPUs (AMD EPYC)."]}